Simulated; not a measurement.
{"conductor": "Rh (fcc)", "boundary": "Σ11 (113)[1-10] symmetric tilt boundary", "disorientation_deg": 50.5, "guest": "Ta", "series": ["The resistance that guests add to the Σ11 (113)[1-10] symmetric tilt boundary of Rh (fcc)", "The resistance that Ta adds to conductors' grain boundaries"], "method": "Landauer transmission at zero bias between two semi-infinite perfect crystals, from plane-wave PAW DFT in our DFT code, in r²SCAN, PBEsol and LAK (the meta-GGA of Lebeda, Aschebrock and Kümmel), all on one structure. The junction's potential comes from a slab of 45 atoms, with about 15 Å or more of each crystal, k-points that span 38 Å or more, a Gaussian smearing of 0.1 eV and no search for lower electronic states. Each crystal's potential comes from a bulk run of its own. The plane waves fade out smoothly around 450 eV in r²SCAN, 360 eV in PBEsol and 570 eV in LAK. The conductance per area, G, is averaged over the electrons' energies at 300 K, with the atoms at rest, and is summed over 1,109 inequivalent k-points in r²SCAN, which the program refined. With G₁ and G₂ the perfect crystals' ballistic conductances, the specific resistance is 1/G − (1/G₁ + 1/G₂)/2, a formula that takes the arriving electrons' directions to be randomised. 1 fΩ m² is 10⁻¹⁵ Ω m². Those sizes and methods are of the cell with 8.35 guests per nm². The clean boundary has the same cutoffs, in its own repeat.", "structure_found_by": "The clean boundary is flat, ordered and at 0 K. 3,020 trials on interatomic potentials, ranked by the learned potential PET-MAD, proposed its forms. r²SCAN relaxed the best in a periodic bicrystal, whose boundaries are about 14 Å apart, and this is the lowest that ended soundly, or the simplest that ties with it. It was then set between two perfect crystals at r²SCAN's lattice, which were held at the offset of that bicrystal's grains, and r²SCAN relaxed the 22 Å between them again, in a slab with about 7 Å or more of each. At 1.19 guests per nm², a learned potential proposed the guest's sites, r²SCAN relaxed 4 of them, and the lowest sound one was taken. Each denser cell starts from that site in a smaller repeat, with no new search, so it needn't be the lowest form at its coverage, and whether it would form wasn't calculated. Every cell was relaxed as a bicrystal with guests at one of its two boundaries, whose grains could part and slide, and then between perfect crystals as the clean one was. The guests are an ordered array, and not a random one. The dilute guest had no moment over 0.1 μB, so no cell has spin.", "tests": "On 15 ordered grain boundaries in 11 conductors, 25 Å of each crystal in the slab changed the resistance by at most 0.5%. Relaxing a region about 10 Å thicker around each of those boundaries changed its resistance by at most 2%. As a second code, SIESTA with TBtrans repeated 200 of our smaller ordered boundaries in PBEsol, on the same structures and by the same formula. Of those, 95 had a guest, and 183 were drawn at random. It gave no result on 2 more. Our DFT code's whole resistance differed from SIESTA's by a median 1.3%, and by at most 20%. In seven null tests, in which the guest was the host's own atom in a shaken supercell, the resistance came within 1.5% of the clean boundary's, and our margin for a real change is twice that. Without the refined run, what the guests add in the main method moved by a median 0.2% of the clean boundary's resistance, and by at most 3%, in 51 cells of 19 cases. A null test at copper's coherent twin was then 3.6% off, so without that run the margin is 7% at a boundary that reflects under a tenth.", "lab_check": "We found no usable measurement of what a known amount of an impurity adds to a boundary's resistance. On elemental metals' clean boundaries this method missed its lab check, as in earlier studies, since real polycrystals resisted up to several times as much.", "the_dilute_site": {"about": "In r²SCAN, PBEsol and RPBE, on r²SCAN's structures, scaled to each method's lattice, at a fixed length and at 0 K. A negative energy favours the boundary over the guest's lowest site in the bulk. In 20 tests, twice the area moved such an energy by about 0.04 eV on average (3 to 6% of the mean size), and by 0.2 eV at most. The lab check above isn't of these energies.", "sort": "in place of Rh", "distance_from_the_boundary's_plane_A": 1.22, "segregation_energy_eV": {"r²SCAN": -0.02, "PBEsol": -0.04, "RPBE": -0.02}}, "by_coverage": [{"guests_per_nm2": 1.19, "guests'_spacing_along_their_rows_and_between_those_A": [8.9, 9.4], "doubts": ["Some of these results are doubtful; see the notes after them."], "results": {"r²SCAN": {"specific_resistance_fOhm_m2": 0.24, "conductance_per_fOhm_m2": 1.508, "perfect_crystal's_ballistic_conductance_per_fOhm_m2": 2.36, "percent_of_channels_reflected": 36.2, "program's_estimate_of_the_k_sum's_error_in_the_conductance_percent": 0.9}, "PBEsol": {"specific_resistance_fOhm_m2": 0.247, "conductance_per_fOhm_m2": 1.486, "perfect_crystal's_ballistic_conductance_per_fOhm_m2": 2.35, "percent_of_channels_reflected": 36.7, "program's_estimate_of_the_k_sum's_error_in_the_conductance_percent": 0.9}, "LAK": {"specific_resistance_fOhm_m2": 0.233, "conductance_per_fOhm_m2": 1.531, "perfect_crystal's_ballistic_conductance_per_fOhm_m2": 2.38, "percent_of_channels_reflected": 35.6, "program's_estimate_of_the_k_sum's_error_in_the_conductance_percent": 0.9}}, "clean_boundary's_specific_resistance_fOhm_m2": {"r²SCAN": 0.194, "PBEsol": 0.201, "LAK": 0.186}, "added_resistance_fOhm_m2": {"r²SCAN": 0.046, "PBEsol": 0.046, "LAK": 0.047}, "added_as_percent_of_the_clean": {"r²SCAN": 24, "PBEsol": 23, "LAK": 25}, "agreement": "All 3 methods with a value have it raise the resistance, by 23% to 25%.", "in_r²SCAN": {"guest's_neighbours_within_1.25_times_its_shortest_bonds_A": {"Rh": [2.5, 2.66, 2.67, 2.67, 2.68, 2.68, 2.69, 2.69, 2.73, 2.73, 2.74]}, "widening_over_the_clean_boundary_A": 0.02, "grains'_slide_from_the_start_A": 0.0, "largest_change_in_a_distance_under_3.5_A_from_the_start_A": 0.01, "guest's_Bader_charge_e": 1.61}, "notes_on_the_results": {"doubts": ["In r²SCAN and PBEsol and LAK this cell or the clean one lacks the second, refined self-consistent run, so their difference is less sure."]}}, {"guests_per_nm2": 2.78, "guests'_spacing_along_their_rows_and_between_those_A": [6.0, 6.0], "doubts": ["Some of these results are doubtful; see the notes after them."], "results": {"r²SCAN": {"specific_resistance_fOhm_m2": 0.304, "conductance_per_fOhm_m2": 1.375, "perfect_crystal's_ballistic_conductance_per_fOhm_m2": 2.36, "percent_of_channels_reflected": 41.8, "program's_estimate_of_the_k_sum's_error_in_the_conductance_percent": 0.8}, "PBEsol": {"specific_resistance_fOhm_m2": 0.311, "conductance_per_fOhm_m2": 1.356, "perfect_crystal's_ballistic_conductance_per_fOhm_m2": 2.34, "percent_of_channels_reflected": 42.1, "program's_estimate_of_the_k_sum's_error_in_the_conductance_percent": 0.8}, "LAK": {"specific_resistance_fOhm_m2": 0.298, "conductance_per_fOhm_m2": 1.395, "perfect_crystal's_ballistic_conductance_per_fOhm_m2": 2.39, "percent_of_channels_reflected": 41.5, "program's_estimate_of_the_k_sum's_error_in_the_conductance_percent": 0.8}}, "clean_boundary's_specific_resistance_fOhm_m2": {"r²SCAN": 0.194, "PBEsol": 0.201, "LAK": 0.186}, "added_resistance_fOhm_m2": {"r²SCAN": 0.11, "PBEsol": 0.11, "LAK": 0.112}, "added_as_percent_of_the_clean": {"r²SCAN": 57, "PBEsol": 54, "LAK": 60}, "agreement": "All 3 methods with a value have it raise the resistance, by 54% to 60%.", "in_r²SCAN": {"guest's_neighbours_within_1.25_times_its_shortest_bonds_A": {"Rh": [2.51, 2.66, 2.66, 2.66, 2.68, 2.68, 2.69, 2.69, 2.75, 2.75, 2.75]}, "widening_over_the_clean_boundary_A": 0.06, "grains'_slide_from_the_start_A": 0.01, "largest_change_in_a_distance_under_3.5_A_from_the_start_A": 0.07, "guest's_Bader_charge_e": 1.62}, "notes_on_the_results": {"doubts": ["In r²SCAN and PBEsol and LAK this cell or the clean one lacks the second, refined self-consistent run, so their difference is less sure."]}}, {"guests_per_nm2": 8.35, "guests'_spacing_along_their_rows_and_between_those_A": [2.7, 4.5], "doubts": ["Some of these results are doubtful; see the notes after them."], "results": {"r²SCAN": {"specific_resistance_fOhm_m2": 0.644, "conductance_per_fOhm_m2": 0.9362, "perfect_crystal's_ballistic_conductance_per_fOhm_m2": 2.36, "percent_of_channels_reflected": 60.3, "program's_estimate_of_the_k_sum's_error_in_the_conductance_percent": 0.8}, "PBEsol": {"specific_resistance_fOhm_m2": 0.632, "conductance_per_fOhm_m2": 0.9442, "perfect_crystal's_ballistic_conductance_per_fOhm_m2": 2.34, "percent_of_channels_reflected": 59.6, "program's_estimate_of_the_k_sum's_error_in_the_conductance_percent": 0.8}, "LAK": {"specific_resistance_fOhm_m2": 0.664, "conductance_per_fOhm_m2": 0.923, "perfect_crystal's_ballistic_conductance_per_fOhm_m2": 2.38, "percent_of_channels_reflected": 61.3, "program's_estimate_of_the_k_sum's_error_in_the_conductance_percent": 0.8}}, "clean_boundary's_specific_resistance_fOhm_m2": {"r²SCAN": 0.194, "PBEsol": 0.201, "LAK": 0.186}, "added_resistance_fOhm_m2": {"r²SCAN": 0.45, "PBEsol": 0.43, "LAK": 0.478}, "added_as_percent_of_the_clean": {"r²SCAN": 232, "PBEsol": 214, "LAK": 257}, "agreement": "All 3 methods with a value have it raise the resistance, by 214% to 257%.", "in_r²SCAN": {"guest's_neighbours_within_1.25_times_its_shortest_bonds_A": {"Rh": [2.54, 2.67, 2.71, 2.71, 2.73, 2.73, 2.73, 2.74, 2.75], "Ta": [2.69, 2.69]}, "widening_over_the_clean_boundary_A": 0.15, "grains'_slide_from_the_start_A": 0.03, "largest_change_in_a_distance_under_3.5_A_from_the_start_A": 0.1, "guest's_Bader_charge_e": 1.27}, "notes_on_the_results": {"doubts": ["In r²SCAN and PBEsol and LAK this cell or the clean one lacks the second, refined self-consistent run, so their difference is less sure."]}}], "the_boundary": {"about": "In r²SCAN, for the clean boundary in the periodic bicrystal. A bond joins atoms within 3.24 Å. An atom is disturbed if its neighbours lie, as a root mean square, over a tenth of the shortest bond from their places in either grain.", "lattice_constants_A": [3.801, 3.801, 3.801], "energy_J_m2": 0.515, "excess_volume_A3_per_A2": 0.12, "repeat's_area_A2": 12.0, "the_boundary's_plane_is": "a mirror", "disturbed_atoms_per_nm2": 25.0, "net_bonds_missing_per_nm2": 8.3, "shortest_distances_A": {"bicrystal": {"Rh–Rh": 2.53}, "bulk": {"Rh–Rh": 2.69}}}, "structure_at_8.35_guests_per_nm2": {"guest's_place_among_the_atoms_between_counted_from_0": 8, "repeat_in_the_plane_A": [[2.6874, 0.0, 0.0], [1.3437, 4.4566, 0.0]], "lower_crystal": {"fills_the_heights_below_A": 2.916, "vectors_A": [[-2.6874, 0.0, 0.0], [1.3437, -4.4566, 0.0], [1.3437, -2.0257, 1.1459]], "atoms_A": [["Rh", 1.342, -0.002, 6.926]]}, "atoms_between_A": [["Rh", 1.342, 1.62, 3.501], ["Rh", 1.342, 4.049, 4.633], ["Rh", 2.686, 2.027, 5.782], ["Rh", 1.342, 0.0, 6.939], ["Rh", 1.342, 2.427, 8.045], ["Rh", 2.686, 0.425, 9.249], ["Rh", 2.686, 2.863, 10.375], ["Rh", 1.343, 0.827, 11.564], ["Ta", 1.342, 3.234, 12.722], ["Rh", 2.688, 1.198, 13.98], ["Rh", 1.345, 3.262, 15.262], ["Rh", 1.345, 0.803, 16.333], ["Rh", 2.689, 2.797, 17.548], ["Rh", 2.689, 0.384, 18.654], ["Rh", 1.345, 2.409, 19.813], ["Rh", 2.689, 4.432, 20.954], ["Rh", 2.689, 2.005, 22.098], ["Rh", 1.345, 4.028, 23.245], ["Rh", 1.345, 1.594, 24.39]], "upper_crystal": {"fills_the_heights_above_A": 24.968, "vectors_A": [[2.6874, 0.0, 0.0], [-1.3437, 4.4566, 0.0], [-1.3437, 2.0257, 1.1459]], "atoms_A": [["Rh", 1.345, -0.025, 20.957]]}}, "notes_on_the_results": {"doubts": ["In r²SCAN the guest hardly binds to this boundary, if at all, so it wouldn't gather there. Its site lies 1.2 Å from the plane."]}, "run_times": ["r²SCAN relaxation between two leads, in our DFT code, 2 runs (31 atoms): 23 to 64 s each on 16 vCPUs (AMD EPYC).", "r²SCAN relaxation of a bicrystal and its third vector, in our DFT code (168 atoms): 132 s on 32 vCPUs (AMD EPYC).", "r²SCAN relaxation of a bicrystal and its third vector, in our DFT code (168 atoms): 12 s on one H200.", "r²SCAN relaxation between two leads, in our DFT code, 2 runs (93 to 217 atoms): 147 to 3,615 s each on 32 vCPUs (AMD EPYC, Intel Xeon).", "r²SCAN transmission in our DFT code (315 atoms): 500 s on one H100.", "PBEsol transmission in our DFT code (315 atoms): 393 s on one H100.", "LAK transmission in our DFT code (315 atoms): 607 s on one H100.", "r²SCAN transmission in our DFT code, 2 runs (45 atoms): 220 to 2,132 s each on 16 vCPUs (AMD EPYC, Intel Xeon).", "PBEsol transmission in our DFT code, 2 runs (45 atoms): 191 to 468 s each on 16 vCPUs (AMD EPYC).", "LAK transmission in our DFT code, 2 runs (45 atoms): 812 to 866 s each on 16 vCPUs (AMD EPYC, Intel Xeon).", "r²SCAN relaxation of a bicrystal and its third vector, in our DFT code, 4 runs (24 to 72 atoms): 20 to 138 s each on 16 vCPUs (AMD EPYC).", "r²SCAN transmission in our DFT code (135 atoms): 1,734 s on 32 vCPUs (Intel Xeon).", "PBEsol transmission in our DFT code (135 atoms): 3,293 s on 32 vCPUs (Intel Xeon).", "LAK transmission in our DFT code (135 atoms): 2,227 s on 32 vCPUs (Intel Xeon)."]}